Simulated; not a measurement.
{"formula": "Sr2Rh4GeSb3", "space_group": "P-4m2", "property": "electric field gradients and quadrupole couplings", "method": {"name": "r²SCAN", "program": "dft", "known_error": "In our tests on 74 crystals, none a known magnet or with a U, 83 quadrupole couplings lay typically 10% from the measured ones, but small ones can be far off, and in four salts with nearly degenerate d orbitals Fe's Mössbauer splittings were mostly 1.6 to 3 times too large."}, "notes": ["The gradients are for atoms at rest. Vzz is the tensor's principal value of largest size. A coupling is the size of eQVzz/h, for the isotope's tabulated quadrupole moment Q (Stone, IAEA, INDC(NDS)-0833, 2021). A site's number counts its element's sites in the structure's order.", "Spin–orbit coupling is left out, which can move the gradients at and beside Sb. In our tests it moved some heavy elements' by next to nothing, and Bi's in Bi₂Se₃ by over half.", "The gradients are those of the magnetic state, whose order, uneven filling of the orbitals or slight distortion can give a site a gradient or an asymmetry that the structure's symmetry forbids. Where it makes a site's atoms differ, the largest is given. An NQR line leaves out the hyperfine field of that order, which would split it."], "caution": "Some of these results are doubtful; see the notes after them.", "structure": {"cell": {"a": 4.472, "c": 10.627}, "sites": [["Sr", "2g", 0, 0.5, 0.2568], ["Rh", "1a", 0, 0, 0], ["Rh", "1b", 0.5, 0.5, 0], ["Rh", "2g", 0, 0.5, 0.6194], ["Ge", "1c", 0.5, 0.5, 0.5], ["Sb", "1d", 0, 0, 0.5], ["Sb", "2g", 0, 0.5, 0.8674]], "relaxed_in": "r²SCAN", "starting_structure": "a calculated one from the Alexandria database"}, "values": {"sites": {"Sr": {"Vzz_1e21_V_per_m2": 1.1, "asymmetry": 0.28, "isotope": "87Sr", "quadrupole_coupling_size_MHz": 8.15, "highest_NQR_line_MHz": 1.35}, "Rh1": {"Vzz_1e21_V_per_m2": -1.83, "asymmetry": 0.0}, "Rh2": {"Vzz_1e21_V_per_m2": -1.4, "asymmetry": 0.0}, "Rh3": {"Vzz_1e21_V_per_m2": 4.47, "asymmetry": 0.4}, "Ge": {"Vzz_1e21_V_per_m2": -8.64, "asymmetry": 0.0, "isotope": "73Ge", "quadrupole_coupling_size_MHz": 40.9, "highest_NQR_line_MHz": 6.82}, "Sb1": {"Vzz_1e21_V_per_m2": -15.3, "asymmetry": 0.0, "Vzz_axis": "along c", "isotope": "121Sb", "quadrupole_coupling_size_MHz": 201, "highest_NQR_line_MHz": 60.4}, "Sb2": {"Vzz_1e21_V_per_m2": -3.87, "asymmetry": 0.21, "Vzz_axis": "along c (towards a neighbouring Rh)", "isotope": "121Sb", "quadrupole_coupling_size_MHz": 50.8, "highest_NQR_line_MHz": 15.1}}}, "ground_state": {"method": "r²SCAN", "program": "dft", "energy_above_hull_meV_per_atom": 34, "magnetic_order": "ferromagnetic", "kind_of_order_is_decided_in_this_method": false}, "notes_on_the_results": {"notes": ["By Löwdin's projections, Sb1's p orbital along the axis of Vzz holds 1.23 electrons, and the two across it 1.03 each on average; Sb2's p orbital along the axis of Vzz holds 1.13 electrons, and the two across it 1.13 each on average. These counts move charge from anions to cations, so they compare only between sites with like neighbours, and to about 0.03 electron. In our tests such counts followed large changes of a gradient, but not always those of about 10%.", "At Sr, Rh1, Rh2, Rh3 and Ge, a coarser mesh of k-points may change the gradient by up to a quarter, or by 0.04 × 10²¹ V/m² where it is small.", "The remaining notes are on the crystal's structure and ground state.", "The magnetic order is undecided, since the lowest states are too close to rank with confidence. DFT often gives a metal weak moments that the real one lacks, so this one's may not be real."]}, "run_times": {"this_property": ["r²SCAN single point with electric field gradients, 2 runs (10 atoms, spin-polarised): 65 s (864 k-points) and 2.3 min (1,960 k-points) on 16 vCPUs (AMD EPYC).", "r²SCAN single point (10 atoms, 512 k-points, spin-polarised): 51 s on 16 vCPUs (AMD EPYC).", "Together these used 67 vCPU-minutes."]}}